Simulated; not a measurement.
{"property": "binding of a point defect to a dislocation", "host": "SiC", "host_structure": "4H", "dislocation": "basal 90° Shockley partial", "burgers_vector": "1/3⟨1-100⟩, 1.78 Å long", "line": "⟨11-20⟩", "glide_plane": "(0001)", "core": "C core", "form": "glide set, with the double-period reconstruction", "defect": "N in place of Si", "series": ["Substitutes for Si, and its vacancy, at the basal 90° Shockley partial (C core; double period) in 4H-SiC, by defect", "N in place of Si at the dislocations of 4H-SiC, by dislocation"], "definition": "The defect's energy in the perfect crystal less that at its best place found at the core, each over the same cell without it, so that a positive value means attraction. The defect is defined by the atoms added and removed, and may take any shape. The main value has the Fermi level at the middle of each method's own gap, and on each side the charge that HSE06 makes stable there, among those found. The cores' own bands keep their filling. The guest has left its site and is bonded to Si, as when it changes places with a neighbour, both at the core and in the perfect crystal. No start had the guest and that neighbour far apart, which may be lower still.", "cell": "A periodic cell of 896 atoms, 12.3 Å long along the line, has two straight dislocations of opposite sign, joined by a ribbon of single Shockley stacking fault. Each lies 19 Å from the nearest other, and the cell was strained to cancel its mean stress, except along the line. The two cores are chemically unlike. One dislocation takes the defect.", "method": "Plane-wave PAW DFT in our DFT code, at 0 K, with no vibrations or spin–orbit coupling. Every run has a cutoff of 330 eV (the middle of its fade, and below the program's default for many elements) and Gaussian smearing of 0.01 eV. r²SCAN relaxed the structures, at its own lattice. The values in HSE06 and a dielectric-dependent r²SCAN hybrid (15.1% exact exchange, which is 1/ε∞ in r²SCAN) are single points on those. Each supercell's energy follows our DFT code's search for lower electronic states, magnetic ones included. The reference is a perfect supercell of 896 atoms with the same length along the line. Forces are under 0.02 eV/Å, at the k-point (¼, ¼, ¼). Charged cells have Kumagai and Oba's correction, with r²SCAN's static permittivity (a mean of 10.0), and the two cells are aligned by the potential at the atoms farthest from the cores. A charge counts only where our own test finds its carriers bound to the defect, and not spread through the cell or along a core. A carrier that only a hybrid's own relaxation would trap is missed.", "search": "At the core the learned potential PET-MAD made 64 relaxations, from unlike sites and from random leaps. At each charge of the main search another learned potential relaxed 44 starts. DFT relaxed 44 structures: the lowest of those and some sites picked for their strain or bonding, and at other charges its own lowest and some with a bond opened, and some in which the guest had changed places with a neighbour, on selected bonds only. The perfect crystal was searched likewise, with 15 in DFT, some from such a change of places.", "known_errors": "This kind of calculation missed its small check against measurements. In Si, r²SCAN binds neutral O 44% and neutral B 90% more strongly than measured, and neutral Au 53% more weakly, though measurements average over sites. A weaker check of sites, mostly against images of nitride alloys, passed with 9 of 10: in eight cases in GaN, AlN and diamond (four from one experiment) r²SCAN puts the solute on the observed side of the core, as its size alone would, and in GaN it picks the dislocation that gathers more Al, but not the one that gathers more Mg. Binding energies in other hosts, and the charge levels, are unchecked. In 15 repeats, a cell with 1.8 times the atoms changed r²SCAN's binding by 0.025 eV (3%) on average, and by up to 0.08 eV (20%) for a charged dopant in GaAs. In 5, a longer line changed it by 0.016 eV (1%) on average. In 29 random cases, two searches from different seeds, one twice as wide and neither with exchanges of atoms, gave main values within 0.05 eV in 25. For a vacancy and an interstitial in SiC they differed by 0.6 and 0.7 eV (19 and 66%). In 6 cases the energy at some charge differed by over 0.1 eV, so the other charges and the levels are less sure. On 67 bindings in 14 semiconductors, r²SCAN in VASP differed by 0.024 eV (2%) on average, and at most by 0.18 eV (43%), for Cu in InP. That leaves out five in which VASP ended in another spin state, and those in which it gave no value. In 58 tests of r²SCAN, PBEsol and RPBE on small cells, these settings gave forces within 0.5% of those at 600 eV with the default cores.", "charge": {"at_the_core": 1, "in_the_perfect_crystal": 1}, "binding_energy_eV": {"r²SCAN": 2.1, "HSE06": 2.15, "dielectric-dependent r²SCAN hybrid": 2.2}, "agreement": "All find attraction. They span 0.10 eV, or 5% of their mean size.", "by_charge": {"+1": {"r²SCAN at the core": "3 Si at 1.72–1.73 Å, 0.0 μB", "r²SCAN in the perfect crystal": "3 Si at 1.78 Å, 0.0 μB", "binding_eV": {"r²SCAN": 2.1, "HSE06": 2.15}}, "0": {"r²SCAN at the core": "3 Si at 1.71–1.73 Å, 1.0 μB", "r²SCAN in the perfect crystal": "3 Si at 1.77 Å, 1.0 μB", "binding_eV": {"r²SCAN": 2.15, "HSE06": 2.16}}, "−1": {"r²SCAN at the core": "3 Si at 1.71–1.72 Å, 0.0 μB", "r²SCAN in the perfect crystal": "3 Si at 1.76–1.77 Å, 0.0 μB", "binding_eV": {"r²SCAN": 2.49, "HSE06": 2.32}}, "−2": {"r²SCAN at the core": "2 C at 1.30–1.47 Å, 1.0 μB, but not stable while the clean core is neutral, so the core itself may hold these carriers", "r²SCAN in the perfect crystal": "not calculated"}, "−3": {"r²SCAN at the core": "2 C + 1 Si at 1.30–1.97 Å, 0.0 μB, but not stable while the clean core is neutral, so the core itself may hold these carriers", "r²SCAN in the perfect crystal": "not calculated"}}, "charge_levels": {"about": "Transitions between the charges that count, in eV above the perfect crystal's valence edge, so with no shallow, hydrogen-like ones. HSE06 has only the charges that r²SCAN makes stable, or nearly so, in or near its gap, at the core or in the crystal. The core's are given only within the window in which the clean core stays neutral, as judged by the clean array's bands and by opening a bond to trap two carriers.", "r²SCAN": {"crystal's_gap": 2.61, "in_the_perfect_crystal": {"+1/0": 1.36, "0/−1": 2.48}, "window": [0.48, 2.4], "at_the_core": {"+1/0": 1.32, "0/−1": 2.14}, "binding_eV_with_the_Fermi_level_at_the_window's_ends": [2.1, 2.41]}, "HSE06": {"crystal's_gap": 3.14, "in_the_perfect_crystal": {"+1/0": 1.76, "0/−1": 2.84}, "window": [0.49, 2.91], "at_the_core": {"+1/0": 1.76, "0/−1": 2.68}, "binding_eV_with_the_Fermi_level_at_the_window's_ends": [2.15, 2.32]}}, "by_place": {"about": "r²SCAN's binding at each unlike place that it relaxed, with the charge +1 there and in the perfect crystal. In the crystal the guest has changed places with a neighbour, so a place where it has kept its site is omitted, unless that is the best. Where the guest has left its site, x and y are its own, and the volume is that site's. The crystal has hexagonal and cubic sites, and the reference is the lower, so a place of the other sort includes their difference.", "columns": ["x from the core's middle (Å)", "y", "the clean site's volume (% over the crystal's)", "nearest atoms", "binding (eV)"], "rows": [[-1.0, -2.8, -2.1, "3 Si at 1.72–1.73 Å", 2.1], [1.6, -2.6, -5.8, "3 Si at 1.74–1.78 Å", 1.39], [-3.5, -2.6, -4.2, "3 Si at 1.75–1.77 Å", 1.3], [0.0, 2.8, 3.0, "3 Si at 1.78–1.82 Å", 0.98], [1.7, -2.7, -3.9, "3 Si at 1.72–1.73 Å", 0.92], [1.6, -2.6, -2.1, "1 C + 3 Si at 1.60–1.95 Å", 0.38], [2.1, 0.0, -5.8, "1 C + 2 Si at 1.58–1.94 Å", -0.29]]}, "structures_in_r²SCAN": {"about": "Of the main states. Atoms are given in Å from the guest, with z along the line, and at the core y normal to (0001). The crystal's nearest neighbours are 1.89 Å apart. A Löwdin charge depends on its basis, and suits only a comparison of the two places.", "clean_core": {"period_ang": 6.16, "in_6.16_ang_of_line": {"rings_of_3_4_5_or_7_atoms": {"5": 4, "7": 8}, "atoms_without_their_four_usual_neighbours": {"C bonded to 1 C and 3 Si": 4}}, "shortest_and_longest_bonds_ang": {"Si–C": [1.82, 2.0], "C–C": [1.68, 1.69]}, "least_and_greatest_bond_angle_deg": [92, 136]}, "at_the_core": {"ang_from_the_core's_middle": 2.9, "side": "the extra half-plane's (compressed)", "clean_site's_Voronoi_volume_percent_over_the_crystal's": -2.1, "clean_site's_neighbours": {"C": 4}, "electron's_potential_energy_at_the_clean_site_over_the_far_atoms'_eV": 0.14, "nearest_atoms": "3 Si at 1.72–1.73 Å", "ang_off_its_site": 2.25, "host_atoms_that_moved_over_0.3_bonds": 1, "Lowdin_charge_e": -0.99, "moment_added_to_the_cell_muB": 0.0, "charge_correction_eV": 0.07, "shape": "The guest has left its site and is bonded to Si, as when it changes places with a neighbour. The clean site is the one that it has left.", "atoms": ["N 0.00 0.00 0.00", "Si 0.83 0.77 1.30", "Si 0.06 -1.72 -0.10", "Si -1.55 0.77 -0.06", "C 0.34 2.58 0.83", "C 1.36 0.93 -2.32", "C -1.70 -2.30 -0.09", "C -1.18 2.61 0.12", "C -2.46 0.23 1.47", "C 0.94 -2.32 1.42", "C -2.38 0.25 -1.63", "C 0.12 0.16 2.91", "C 2.60 0.24 1.37", "C 0.92 -2.30 -1.64", "C 2.50 0.23 -1.74", "C 0.31 0.28 -3.13", "Si -2.54 -1.65 1.46"]}, "in_the_perfect_crystal": {"nearest_atoms": "3 Si at 1.78 Å", "ang_off_its_site": 2.16, "host_atoms_that_moved_over_0.3_bonds": 1, "Lowdin_charge_e": -0.95, "moment_added_to_the_cell_muB": 0.0, "charge_correction_eV": 0.07, "shape": "The guest has left its site and is bonded to Si, as when it changes places with a neighbour.", "atoms": ["N 0.00 0.00 0.00", "Si 0.20 -1.77 0.00", "Si -0.67 0.68 1.50", "Si -0.67 0.68 -1.50", "C 2.48 0.89 0.00", "C -2.44 0.09 1.55", "C -2.44 0.09 -1.55", "C -0.65 -2.42 1.54", "C -0.65 -2.42 -1.54", "C -0.62 2.57 1.51", "C -0.62 2.57 -1.51", "C 0.26 0.10 3.03", "C 0.26 0.10 -3.03", "C 1.98 -2.39 0.00", "C 2.87 0.22 1.32", "C 2.87 0.22 -1.32", "C 2.11 2.37 0.00"]}}, "run_times": ["r²SCAN relaxation of the host alone in the dipole's cell, with a search for lower electronic states, in our DFT code (896 atoms): 516 s on 32 vCPUs (AMD EPYC).", "a search of a defect's sites and shapes, with the learned potential PET-MAD, 2 runs (896 atoms): 293 to 542 s each on 16 vCPUs (AMD EPYC, Intel Xeon).", "r²SCAN relaxation of the defect in the dipole's cell, with a search for lower electronic states, in our DFT code, 44 runs (896 atoms): 33 to 168 s each on one H100.", "relaxations with a learned potential, and not DFT, 9 runs (896 atoms): 9 to 16 s each on one shared H100.", "r²SCAN relaxation of the host after the guest has left, in the dipole's cell, with a search for lower electronic states, in our DFT code, 7 runs (896 atoms): 35 to 43 s each on one H100.", "HSE06 single point of the defect in the dipole's cell, with a search for lower electronic states, in our DFT code, 3 runs (896 atoms): 61 to 67 s each on one H100.", "HSE06 single point of the host alone in the dipole's cell, with a search for lower electronic states, in our DFT code (896 atoms): 58 s on one H200.", "r²SCAN relaxation of carriers that the clean core traps, in the dipole's cell, with a search for lower electronic states, in our DFT code, 2 runs (896 atoms): 707 to 1,144 s each on 32 vCPUs (AMD EPYC).", "HSE06 single point of carriers that the clean core traps, in the dipole's cell, with a search for lower electronic states, in our DFT code (896 atoms): 91 s on one H200.", "dielectric-dependent r²SCAN hybrid single point of the defect in the dipole's cell, with a search for lower electronic states, in our DFT code (896 atoms): 86 s on one H100.", "dielectric-dependent r²SCAN hybrid single point of the host alone in the dipole's cell, with a search for lower electronic states, in our DFT code (896 atoms): 86 s on one H100.", "r²SCAN relaxation of the host alone in the perfect supercell, with a search for lower electronic states, in our DFT code (896 atoms): 455 s on 32 vCPUs (AMD EPYC).", "r²SCAN relaxation of the defect in the perfect supercell, with a search for lower electronic states, in our DFT code, 15 runs (896 atoms): 33 to 74 s each on one H100.", "HSE06 single point of the defect in the perfect supercell, with a search for lower electronic states, in our DFT code, 3 runs (896 atoms): 64 to 81 s each on one H100.", "HSE06 single point of the host alone in the perfect supercell, with a search for lower electronic states, in our DFT code (896 atoms): 61 s on one H200.", "dielectric-dependent r²SCAN hybrid single point of the defect in the perfect supercell, with a search for lower electronic states, in our DFT code (896 atoms): 87 s on one H100.", "dielectric-dependent r²SCAN hybrid single point of the host alone in the perfect supercell, with a search for lower electronic states, in our DFT code (896 atoms): 88 s on one H100."]}